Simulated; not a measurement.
{"material": "amorphous SiO₂/largely crystalline HfO₂ with an oxide layer of 75% Ta and 25% Pr", "family": "dipole layers between amorphous silica and largely crystalline hafnia", "design": {"dopant": "Pr", "codopant": "Ta", "share": 75}, "added_cations_1e14_per_cm2": {"Pr": 1.81, "Ta": 5.44}, "method": "Learned potentials made this structure. NEP89 quenched the two films, and PET-MAD relaxed them, and then, with every mass set to 25 u, melted the middle of the stack at 5000 K, held it at 3200 K for 4.5 ps, cooled it to 1400 K in 9 ps and then to 100 K, and relaxed it. r²SCAN in our DFT code at 500 eV (PAW, Γ point, dipole correction) then relaxed it for up to 12 steps, towards 0.12 eV/Å. Atoms tagged 0 stayed where the potentials put them, and those tagged 2 moved as one body. The undoped stacks' and crystalline oxides' values were calculated beforehand in our DFT code, with the same PAW files. A threshold shift is the vacuum step of a blank, which is the same stack with a layer of HfO₂, less this stack's. The learned potential is poor for open 4f shells, so it melted La in place of Pr, and only the DFT relaxation tells the two apart. There Pr is trivalent, with its 4f electrons held in the core, so their levels are left out of the gap.", "check_against_measurements": "This method missed its check: for six elements, differences between mean shifts were 0.32 V off, where 0.25 was allowed and predicting no change gives 0.44. That supports a large change's direction, and not its size. The other quantities are unchecked. No measured shift was compared for Pr.", "limits": "There is no silicon channel, gate metal or fixed charge, and the layer was put at the interface by hand. The potentials have no explicit long-range electrostatics. PET-MAD's energies favour large dipoles more than r²SCAN's do, so it probably exaggerates differences between layers. The slab's free faces can set its gap. The melt's height is fixed by an assumed volume for each oxide, which the added thickness mostly repeats.", "note": "This is one small glass. Its step scatters from glass to glass by 0.6 to 1.2 V, depending on the layer, so only the mean of many is a prediction. A state's shares are as our DFT code divides it among the atoms, and another division would give other shares.", "caution": "Some of these results are doubtful; see the notes after them.", "zero_of_the_shifts": "The blank only adds HfO₂ to HfO₂, which should shift nothing, yet its vacuum step lies 0.26 ± 0.05 V from that of the stack with no layer, for an unknown cause. So the zero of these shifts is unsure by about that much, and those from the blank were mostly more negative than the measured ones. This layer's mean shift is negative from the blank and positive from the stack with no layer, so the calculation doesn't show which way it moves a threshold.", "threshold_shift_of_all_cells_V": {"mean": -0.26, "standard_error": 0.074, "cells": 127, "mean_from_the_stack_with_no_layer": 0.009}, "r2SCAN": {"vacuum_step_hafnia_less_silica_eV": -0.856, "slab_gap_eV": 3.998, "highest_filled_state_shares": {"O": 0.95, "Si": 0.0, "Hf": 0.04, "Ta": 0.0, "Pr": 0.0}, "lowest_empty_state_shares": {"O": 0.38, "Si": 0.01, "Hf": 0.06, "Ta": 0.54, "Pr": 0.01}, "threshold_shift_V": -0.819, "largest_force_left_eV_per_angstrom": 0.111, "dopants": {"Pr": {"effective_coordination_number": 5.44, "oxygen_bond_angstrom": 2.432, "share_of_its_oxygens_on_Si": 0.38, "share_of_its_oxygens_on_Hf": 0.54}, "Ta": {"effective_coordination_number": 4.8, "oxygen_bond_angstrom": 1.924, "share_of_its_oxygens_on_Si": 0.33, "share_of_its_oxygens_on_Hf": 0.56}}, "Si_O_Si_bridges": 42, "oxygens_on_one_Si": 12, "O_O_bonds": 0}, "structure_from_the_learned_potentials": {"cell_angstrom": [10.5, 10.5, 30.0], "elements": "O O O Si O O O Si Si Si O O O O Si O O O O O O O O O O Si Si O O O Si Si O Si O O Si O O O Si Si Si O Si O O Si O O O O O O O O Si O Si O O Si Si O Si O Si Si O Si O O O Hf O O Hf O O Hf O O O Hf O O Hf Hf Hf O O Hf Hf O O O Hf Hf O O O O O O O Hf O Hf Hf Hf O O O O O O O Hf O O Hf O O Hf O Hf O O O Hf Hf O Hf O O O O O O O O Hf Hf O O O O Ta O Pr O O Ta Ta O Ta O O O O O O O O Pr O O Ta O Ta", "tags": "10011101101011011000001010011010111000100000101001110010001011000011011122122111111212222111221121222212211112121222111122112111111121211222212111111111111111111111111111", "positions_angstrom": [[8.914, 0.649, 12.411], [8.244, 7.063, 5.218], [1.873, 1.411, 7.037], [3.474, 3.648, 11.724], [3.457, 5.162, 12.305], [2.438, 6.163, 10.136], [1.326, 9.439, 7.306], [7.362, 7.43, 10.235], [9.382, 2.475, 9.583], [7.905, 9.722, 8.514], [7.992, 1.749, 9.947], [9.821, 8.393, 6.496], [8.818, 7.36, 10.971], [0.704, 1.729, 13.298], [4.308, 3.884, 6.427], [9.401, 8.732, 13.576], [4.893, 3.359, 10.787], [9.495, 9.501, 8.843], [7.973, 9.884, 5.303], [5.726, 4.216, 5.703], [7.394, 2.097, 5.57], [3.8, 10.243, 7.532], [10.41, 2.148, 10.813], [7.485, 3.846, 7.62], [7.41, 6.126, 9.242], [7.238, 3.66, 6.007], [0.405, 1.994, 6.787], [9.158, 3.262, 12.873], [6.588, 2.132, 13.549], [1.698, 5.361, 7.773], [5.673, 8.619, 12.278], [2.68, 9.256, 8.154], [2.612, 3.646, 10.311], [2.178, 9.227, 11.296], [1.081, 6.27, 12.418], [7.784, 0.582, 7.633], [1.443, 4.853, 6.243], [3.001, 4.612, 5.732], [3.196, 2.457, 12.778], [8.394, 4.509, 5.228], [8.338, 4.94, 8.478], [3.43, 1.327, 7.427], [1.965, 6.646, 8.712], [0.536, 7.417, 8.77], [8.403, 9.992, 13.48], [4.382, 4.26, 8.03], [9.186, 4.118, 9.558], [0.031, 8.687, 7.899], [7.431, 8.528, 7.475], [2.419, 9.575, 9.728], [2.397, 0.079, 12.121], [4.978, 7.832, 13.536], [0.649, 3.451, 6.15], [0.347, 5.81, 5.44], [7.172, 9.078, 9.815], [4.195, 2.248, 6.34], [9.213, 5.822, 5.755], [9.158, 5.789, 7.382], [9.233, 4.452, 14.0], [9.852, 1.128, 5.906], [0.493, 6.766, 18.211], [2.234, 1.177, 13.28], [8.248, 0.815, 6.079], [3.086, 7.684, 8.094], [8.273, 8.459, 6.06], [10.147, 2.132, 8.182], [2.531, 6.389, 11.73], [3.946, 3.415, 9.376], [3.798, 1.894, 8.899], [9.936, 1.944, 12.337], [3.046, 7.931, 11.839], [6.17, 7.363, 11.324], [9.323, 1.152, 22.506], [5.399, 9.989, 23.207], [8.037, 9.98, 20.418], [4.125, 2.846, 24.404], [5.598, 6.309, 22.894], [1.045, 1.424, 16.946], [5.504, 9.767, 20.946], [3.549, 6.661, 19.96], [1.391, 6.661, 20.805], [7.473, 7.022, 21.848], [2.706, 4.815, 19.902], [3.018, 7.872, 24.151], [9.786, 8.028, 21.887], [1.231, 4.522, 22.711], [5.492, 2.776, 22.864], [7.952, 1.109, 24.042], [0.561, 6.518, 22.694], [3.543, 0.108, 17.454], [5.895, 8.612, 18.58], [6.763, 1.004, 20.344], [2.778, 4.525, 24.014], [3.579, 9.827, 24.599], [9.03, 3.857, 22.25], [0.388, 8.53, 15.809], [0.16, 2.72, 22.971], [3.43, 2.977, 20.28], [6.198, 8.258, 23.696], [7.047, 6.097, 24.391], [3.985, 4.429, 22.368], [6.513, 4.495, 22.487], [5.401, 6.654, 20.663], [8.912, 9.63, 24.004], [1.324, 8.467, 23.241], [0.737, 4.77, 19.276], [0.524, 9.439, 18.122], [1.844, 9.951, 16.356], [7.897, 4.321, 20.449], [8.174, 7.731, 23.566], [2.437, 0.511, 14.722], [9.321, 2.779, 24.524], [1.084, 2.904, 20.305], [1.648, 2.855, 24.576], [1.749, 6.281, 24.455], [1.302, 0.863, 23.036], [5.871, 0.661, 18.558], [7.164, 8.164, 20.159], [4.965, 9.845, 11.548], [3.778, 6.348, 18.072], [10.41, 9.959, 22.442], [4.052, 7.899, 22.492], [2.756, 8.524, 19.639], [4.613, 1.87, 17.029], [6.336, 0.166, 24.782], [3.49, 4.81, 16.79], [0.515, 10.056, 20.611], [8.627, 6.512, 16.537], [6.027, 0.697, 15.995], [4.057, 9.985, 19.397], [7.181, 5.055, 16.767], [3.24, 8.563, 15.871], [8.085, 4.423, 23.889], [8.93, 7.855, 19.189], [6.616, 1.048, 22.477], [3.712, 3.046, 15.817], [9.198, 5.923, 13.356], [6.846, 2.862, 24.372], [9.477, 6.155, 23.902], [4.002, 1.05, 22.528], [4.204, 6.137, 24.413], [0.423, 8.178, 19.826], [2.878, 1.246, 24.175], [5.438, 2.642, 20.774], [3.181, 5.952, 15.181], [8.176, 0.248, 14.851], [9.128, 2.227, 16.019], [6.572, 9.639, 17.085], [8.377, 9.394, 17.206], [10.342, 1.201, 19.176], [7.908, 4.179, 14.937], [9.954, 3.5, 18.118], [0.269, 3.08, 16.472], [4.451, 7.336, 15.263], [4.1, 3.236, 18.412], [7.354, 2.046, 15.211], [7.17, 4.994, 18.739], [6.423, 3.051, 16.64], [9.582, 5.244, 20.233], [0.651, 8.714, 11.531], [1.592, 4.354, 17.302], [0.069, 4.205, 14.909], [5.489, 5.8, 16.158], [7.027, 9.436, 12.826], [6.341, 1.203, 11.435], [8.174, 2.394, 19.972], [6.06, 8.363, 15.909], [9.771, 7.871, 17.147], [3.091, 1.05, 19.95], [10.014, 7.401, 12.385]]}, "structure_after_r2SCAN": {"cell_angstrom": [10.5, 10.5, 30.0], "elements": "O O O Si O O O Si Si Si O O O O Si O O O O O O O O O O Si Si O O O Si Si O Si O O Si O O O Si Si Si O Si O O Si O O O O O O O O Si O Si O O Si Si O Si O Si Si O Si O O O Hf O O Hf O O Hf O O O Hf O O Hf Hf Hf O O Hf Hf O O O Hf Hf O O O O O O O Hf O Hf Hf Hf O O O O O O O Hf O O Hf O O Hf O Hf O O O Hf Hf O Hf O O O O O O O O Hf Hf O O O O Ta O Pr O O Ta Ta O Ta O O O O O O O O Pr O O Ta O Ta", "tags": "10011101101011011000001010011010111000100000101001110010001011000011011122122111111212222111221121222212211112121222111122112111111121211222212111111111111111111111111111", "positions_angstrom": [[9.152, 0.898, 12.551], [8.244, 7.063, 5.218], [1.873, 1.411, 7.037], [3.67, 3.774, 11.715], [3.625, 5.291, 12.269], [2.444, 6.21, 10.151], [1.326, 9.439, 7.306], [7.484, 7.476, 10.318], [9.439, 2.494, 9.598], [7.905, 9.722, 8.514], [8.081, 1.729, 9.978], [9.821, 8.393, 6.496], [8.97, 7.481, 11.001], [1.023, 1.941, 13.225], [4.308, 3.884, 6.427], [9.615, 8.934, 13.636], [5.04, 3.432, 10.725], [9.495, 9.501, 8.843], [7.973, 9.884, 5.303], [5.726, 4.216, 5.703], [7.394, 2.097, 5.57], [3.8, 10.243, 7.532], [10.522, 2.257, 10.792], [7.485, 3.846, 7.62], [7.49, 6.15, 9.332], [7.238, 3.66, 6.007], [0.405, 1.994, 6.787], [9.519, 3.525, 12.905], [6.971, 2.468, 13.65], [1.698, 5.361, 7.773], [5.918, 8.849, 12.353], [2.68, 9.256, 8.154], [2.731, 3.698, 10.36], [2.375, 9.354, 11.305], [1.259, 6.466, 12.475], [7.784, 0.582, 7.633], [1.443, 4.853, 6.243], [3.001, 4.612, 5.732], [3.527, 2.571, 12.779], [8.394, 4.509, 5.228], [8.338, 4.94, 8.478], [3.43, 1.327, 7.427], [1.965, 6.646, 8.712], [0.536, 7.417, 8.77], [8.642, 10.219, 13.586], [4.382, 4.26, 8.03], [9.197, 4.123, 9.546], [0.031, 8.687, 7.899], [7.431, 8.528, 7.475], [2.509, 9.657, 9.718], [2.652, 0.18, 12.158], [5.192, 8.214, 13.666], [0.649, 3.451, 6.15], [0.347, 5.81, 5.44], [7.211, 9.069, 9.818], [4.195, 2.248, 6.34], [9.213, 5.822, 5.755], [9.158, 5.789, 7.382], [9.607, 4.701, 14.041], [9.852, 1.128, 5.906], [0.996, 7.228, 18.313], [2.518, 1.327, 13.279], [8.248, 0.815, 6.079], [3.086, 7.684, 8.094], [8.273, 8.459, 6.06], [10.147, 2.132, 8.182], [2.674, 6.518, 11.721], [4.008, 3.402, 9.375], [3.798, 1.894, 8.899], [10.195, 2.156, 12.364], [3.258, 8.038, 11.765], [6.38, 7.499, 11.509], [9.913, 1.783, 22.575], [5.99, 10.62, 23.276], [8.637, 10.638, 20.304], [4.716, 3.477, 24.473], [6.189, 6.94, 22.963], [1.498, 1.837, 17.066], [6.145, 10.322, 21.02], [4.064, 7.16, 19.953], [1.942, 7.246, 20.892], [8.007, 7.708, 21.903], [3.155, 5.325, 19.915], [3.609, 8.502, 24.22], [10.35, 8.643, 21.973], [1.821, 5.153, 22.78], [6.083, 3.407, 22.933], [8.543, 1.74, 24.111], [1.152, 7.149, 22.763], [3.982, 0.571, 17.569], [6.36, 9.154, 18.623], [7.268, 1.586, 20.381], [3.369, 5.156, 24.082], [4.17, 10.457, 24.668], [9.605, 4.488, 22.314], [0.808, 8.928, 15.903], [0.751, 3.351, 23.04], [3.992, 3.537, 20.364], [6.788, 8.888, 23.765], [7.638, 6.728, 24.46], [4.575, 5.06, 22.437], [7.104, 5.126, 22.556], [5.92, 7.231, 20.684], [9.503, 10.261, 24.073], [1.915, 9.098, 23.31], [1.178, 5.191, 19.275], [0.964, 9.906, 18.202], [2.245, 10.335, 16.5], [8.359, 4.855, 20.532], [8.764, 8.362, 23.634], [2.727, 0.786, 14.761], [9.912, 3.41, 24.592], [1.523, 3.391, 20.364], [2.238, 3.486, 24.645], [2.34, 6.911, 24.524], [1.893, 1.494, 23.104], [6.367, 1.178, 18.617], [7.657, 8.788, 20.21], [5.211, 10.046, 11.58], [4.283, 6.846, 18.058], [11.0, 10.59, 22.511], [4.643, 8.53, 22.561], [3.307, 9.03, 19.669], [5.059, 2.306, 17.156], [6.927, 0.797, 24.851], [3.919, 5.202, 16.887], [1.097, 10.603, 20.677], [9.093, 6.87, 16.66], [6.361, 1.108, 16.048], [4.6, 10.492, 19.463], [7.623, 5.42, 16.848], [3.67, 8.969, 16.091], [8.675, 5.054, 23.958], [9.429, 8.342, 19.296], [7.206, 1.679, 22.546], [4.177, 3.459, 15.904], [9.414, 6.161, 13.413], [7.437, 3.492, 24.441], [10.068, 6.786, 23.97], [4.593, 1.681, 22.597], [4.794, 6.768, 24.482], [0.916, 8.708, 19.916], [3.468, 1.876, 24.244], [6.025, 3.294, 20.83], [3.567, 6.35, 15.286], [8.403, 0.445, 14.98], [9.6, 2.467, 15.99], [7.042, 10.058, 17.055], [8.831, 9.772, 17.28], [10.706, 1.672, 19.262], [8.328, 4.452, 15.035], [10.336, 3.924, 18.095], [0.691, 3.442, 16.501], [4.831, 7.716, 15.439], [4.609, 3.766, 18.483], [7.765, 2.386, 15.295], [7.585, 5.414, 18.803], [6.916, 3.396, 16.764], [10.036, 5.74, 20.18], [0.837, 8.901, 11.563], [2.008, 4.746, 17.327], [0.478, 4.516, 14.898], [5.936, 6.132, 16.206], [7.264, 9.716, 12.877], [6.536, 1.428, 11.622], [8.707, 2.946, 20.058], [6.522, 8.716, 15.962], [10.211, 8.26, 17.26], [3.739, 1.61, 20.05], [10.186, 7.608, 12.404]]}, "notes_on_the_results": {"known_limit": "Where our DFT code holds a lanthanide's 4f shell in the core, it uses pslibrary's PAW files with an added f projector. That projector was set by agreement with VASP, so a repeat in VASP isn't wholly independent. "}, "run_times": ["melt and quench of 2 cells with the learned potential PET-MAD, 64 runs (170 atoms): 3,091 to 5,997 s each on 4 vCPUs (AMD EPYC, Intel Xeon).", "r²SCAN relaxation in our DFT code, 128 runs (170 atoms): 136 to 836 s each on 16 vCPUs (AMD EPYC, Intel Xeon).", "HSE06 single point in our DFT code, 4 runs (170 atoms): 491 to 578 s each on 16 vCPUs (AMD EPYC)."]}